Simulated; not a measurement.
{"material": "amorphous Si₇₃La₂₇ oxide", "family": "silicate glasses and oxynitrides", "design": {"base": "Si", "second": "La", "second_percent": 27, "third": null, "third_percent": 0, "fourth": null, "fourth_percent": 0, "nitrogen": 0}, "nominal_atomic_percent": {"La": 9.42, "O": 65.1, "Si": 25.48}, "method": "One cell of this glass, which learned potentials quenched from the melt and DFT then relaxed. One cell's values scatter about the glass's. Springs kept the hot anions from pairing. So fast a quench leaves more disorder than a real glass has, and the composition may really crystallise or unmix. VASP then calculated the cells in r²SCAN+rVV10 at one k-point, without spin. A cell counts as relaxed if no force is over 0.15 eV/Å. A learned potential proposes how the ions follow a strain or a field, and directions in which it slides are pinned. That can leave one cell's modulus a fifth too high. The moduli are Voigt's averages, an upper bound. Neighbours are counted within 1.32 times the cation's usual distance to its three nearest anions, and their means are over the cations. The mean bond length averages each kind of bond's median. The formation energy is from the elements' crystals and molecules, whose runs had their own cutoff and k-meshes, with no correction. The electrons' responses are plain r²SCAN's. The spectrum is of independent electrons on a finer mesh, with the empty bands raised by HSE06's shift. Tauc's line is fitted where α is 30,000 to 200,000 per cm, and no gap is given where it ends well below the cells' lowest transitions. The index is at 633 nm, from ε∞ in a finite field, with that spectrum's dispersion.", "check_against_measurements": {"summary": "Against measurements on dense films and bulk glasses of oxides and oxynitrides, this method's mean error, and its root-mean-square error in a change, were: density 1% low and 5% (45 cases); Young's modulus 18% low and 21% (29 cases); index 1% high and 3% (34 cases); dielectric constant κ 3% low and 37% (76 cases); Tauc gap 13% low and 23% (31 cases, and 1 with no value). Over amorphous materials of all sorts, they were 1% high and 2% for 50 bond lengths, and 1% high and 13% for 53 coordination numbers. No formation energy or thermal conductivity was compared.", "properties": {"density": {"bar": "met", "least_change_taken_as_resolved": "12%"}, "Young's modulus": {"bar": "missed, with an error in a change of 21% (23% among films), against a bar of 11% and 64% for predicting no change", "least_change_taken_as_resolved": "26%"}, "refractive index": {"bar": "missed, with an error in a change of 4.1% among films, against a bar of 3.5% and 19% for predicting no change", "least_change_taken_as_resolved": "7%"}, "dielectric constant κ": {"bar": "missed, with an error in a change of 37% (45% among films), against a bar of 15% and 90% for predicting no change", "least_change_taken_as_resolved": "57%"}, "Tauc gap": {"bar": "missed, with an error in a change of 23%, against a bar of 9% and 39% for predicting no change", "least_change_taken_as_resolved": "26%"}, "mean bond length": {"bar": "missed, with an error in a change of 2.7% among films, against a bar of 2% and 22% for predicting no change", "least_change_taken_as_resolved": "4%"}, "mean coordination number": {"bar": "missed, with an error in a change of 13% (15% among films), against a bar of 10% and 69% for predicting no change", "least_change_taken_as_resolved": "17%"}}}, "atoms_in_the_cell": {"La": 10, "O": 67, "Si": 26}, "density_g_per_cm3": 3.511, "youngs_modulus_gpa": 69.264, "mean_coordination": 4.833, "mean_bond_length_angstrom": 1.996, "formation_energy_ev_per_atom": -3.189, "static_dielectric_constant": 8.838, "refractive_index": 1.649, "tauc_gap_ev": 6.377, "bulk_modulus_gpa": 50.098, "shear_modulus_gpa": 27.279, "electronic_dielectric_constant": 2.682, "hse06_gap_between_levels_at_gamma_ev": 6.16, "failures": [], "structure_from_the_learned_potential": {"cubic_cell_side_angstrom": 11.498, "positions_angstrom": {"La": [[10.37, 5.688, 0.386], [7.457, 8.877, 10.322], [0.293, 9.078, 0.065], [1.71, 1.377, 0.021], [4.622, 3.284, 9.663], [5.98, 5.365, 1.723], [3.597, 10.235, 9.562], [9.229, 0.171, 3.327], [3.647, 5.544, 5.327], [9.171, 6.416, 7.511]], "O": [[2.213, 8.508, 1.876], [0.785, 11.265, 6.983], [3.292, 1.82, 2.744], [5.825, 1.761, 3.738], [0.469, 4.148, 3.653], [7.499, 9.651, 1.624], [11.381, 11.368, 11.287], [1.276, 2.195, 7.756], [3.317, 5.464, 9.982], [2.349, 7.112, 8.228], [11.012, 7.216, 8.405], [0.746, 1.628, 2.604], [8.679, 6.037, 9.93], [9.42, 10.084, 9.998], [5.054, 3.281, 1.5], [4.607, 9.679, 1.825], [10.786, 0.765, 8.934], [7.34, 7.744, 8.054], [8.395, 10.016, 4.584], [8.591, 1.827, 4.828], [1.811, 1.0, 4.925], [6.628, 3.437, 5.999], [0.013, 6.192, 5.423], [6.099, 8.787, 3.646], [1.112, 4.635, 8.551], [5.34, 0.661, 1.487], [5.321, 7.758, 6.074], [2.218, 3.35, 10.52], [0.087, 3.547, 0.987], [2.385, 10.935, 2.838], [0.242, 6.962, 1.809], [9.215, 7.952, 0.398], [8.487, 3.509, 10.551], [4.109, 1.081, 10.679], [5.874, 10.607, 10.822], [10.048, 8.202, 5.61], [6.098, 7.612, 1.096], [9.072, 0.996, 10.942], [6.151, 2.254, 8.303], [8.44, 4.876, 1.593], [10.13, 9.954, 1.796], [9.899, 2.944, 2.919], [7.282, 3.869, 3.508], [6.549, 1.73, 10.908], [1.137, 9.115, 9.346], [0.832, 5.857, 10.805], [4.706, 3.922, 4.334], [5.362, 9.356, 8.278], [8.017, 2.264, 1.446], [2.455, 6.371, 3.527], [8.987, 7.901, 3.075], [5.573, 6.293, 3.965], [8.746, 2.577, 7.318], [10.125, 4.077, 5.689], [7.716, 7.432, 5.241], [3.452, 3.847, 7.529], [2.516, 10.472, 0.307], [0.737, 8.299, 4.007], [11.11, 11.084, 4.474], [6.251, 4.884, 10.697], [3.759, 8.091, 10.32], [4.915, 6.7, 8.333], [10.966, 1.728, 5.952], [1.425, 4.153, 5.986], [0.966, 8.414, 6.626], [7.435, 4.546, 8.277], [1.878, 0.372, 9.38]], "Si": [[7.201, 3.078, 7.478], [0.094, 4.6, 5.162], [7.651, 4.797, 9.922], [3.023, 9.906, 1.733], [8.048, 2.143, 11.307], [1.428, 7.388, 2.819], [8.801, 8.501, 4.589], [6.125, 3.187, 4.491], [6.029, 8.923, 2.022], [8.994, 8.836, 1.733], [0.382, 0.433, 5.555], [3.592, 6.916, 9.283], [0.126, 7.836, 5.396], [1.764, 4.838, 10.044], [4.894, 1.948, 2.381], [10.144, 0.008, 10.237], [6.174, 7.568, 4.691], [0.786, 0.748, 8.281], [5.767, 7.951, 7.668], [2.083, 0.938, 3.351], [9.548, 2.488, 5.901], [8.45, 3.508, 2.425], [11.478, 3.112, 2.497], [0.933, 7.977, 8.223], [5.49, 0.566, 11.372], [1.865, 3.651, 7.5]]}}, "structure_relaxed_by_dft": {"cubic_cell_side_angstrom": 11.471, "positions_angstrom": {"La": [[10.361, 5.673, 0.359], [7.495, 8.765, 10.35], [0.299, 9.047, 0.083], [1.736, 1.348, 0.056], [4.606, 3.251, 9.641], [5.946, 5.36, 1.636], [3.574, 10.189, 9.515], [9.162, 0.19, 3.315], [3.647, 5.498, 5.375], [9.117, 6.461, 7.438]], "O": [[2.242, 8.432, 1.91], [0.777, 11.251, 6.946], [3.318, 1.754, 2.67], [5.835, 1.742, 3.716], [0.434, 4.143, 3.678], [7.517, 9.65, 1.646], [11.378, 11.363, 11.275], [1.213, 2.215, 7.748], [3.356, 5.43, 9.988], [2.35, 7.053, 8.243], [10.987, 7.158, 8.378], [0.774, 1.653, 2.591], [8.615, 6.097, 9.906], [9.45, 10.012, 10.04], [5.061, 3.255, 1.474], [4.609, 9.661, 1.815], [10.744, 0.722, 8.897], [7.263, 7.809, 8.023], [8.303, 10.034, 4.592], [8.549, 1.826, 4.821], [1.83, 1.012, 4.905], [6.675, 3.485, 5.958], [11.332, 6.23, 5.385], [6.084, 8.709, 3.612], [1.084, 4.617, 8.638], [5.425, 0.634, 1.457], [5.297, 7.615, 6.0], [2.23, 3.355, 10.59], [0.048, 3.573, 0.996], [2.369, 10.881, 2.836], [0.209, 6.945, 1.843], [9.217, 7.911, 0.449], [8.492, 3.527, 10.5], [4.12, 1.032, 10.658], [5.916, 10.543, 10.759], [10.01, 8.301, 5.665], [6.148, 7.63, 1.03], [9.062, 0.991, 10.905], [6.121, 2.291, 8.246], [8.45, 4.886, 1.579], [10.133, 9.956, 1.8], [9.861, 2.914, 2.921], [7.246, 3.862, 3.467], [6.553, 1.722, 10.823], [1.141, 9.073, 9.328], [0.916, 5.928, 10.852], [4.66, 3.847, 4.388], [5.112, 9.334, 8.038], [8.0, 2.279, 1.41], [2.374, 6.35, 3.634], [9.011, 7.921, 3.121], [5.605, 6.195, 3.886], [8.731, 2.516, 7.319], [10.038, 4.092, 5.693], [7.713, 7.403, 5.231], [3.398, 3.857, 7.528], [2.491, 10.395, 0.312], [0.697, 8.33, 4.006], [11.076, 11.086, 4.433], [6.234, 4.865, 10.624], [3.825, 8.047, 10.311], [4.913, 6.647, 8.287], [10.96, 1.771, 5.888], [1.339, 4.244, 6.047], [0.994, 8.365, 6.623], [7.473, 4.558, 8.221], [1.877, 0.386, 9.354]], "Si": [[7.207, 3.086, 7.439], [0.029, 4.637, 5.167], [7.645, 4.81, 9.866], [3.014, 9.847, 1.741], [8.046, 2.151, 11.247], [1.392, 7.366, 2.859], [8.766, 8.535, 4.62], [6.116, 3.175, 4.475], [6.038, 8.916, 1.997], [9.008, 8.828, 1.765], [0.386, 0.453, 5.517], [3.618, 6.875, 9.272], [0.094, 7.867, 5.398], [1.79, 4.844, 10.102], [4.928, 1.911, 2.345], [10.137, 11.461, 10.227], [6.177, 7.471, 4.632], [0.774, 0.744, 8.257], [5.691, 7.933, 7.589], [2.096, 0.925, 3.332], [9.517, 2.483, 5.89], [8.429, 3.512, 2.405], [11.441, 3.114, 2.505], [0.939, 7.921, 8.216], [5.529, 0.531, 11.309], [1.805, 3.674, 7.527]]}}, "run_times": ["melt and quench on the learned potential PET-MAD-S 1.6 (with VASP's single points, to correct its pressure), 6 runs (98 to 103 atoms): 3,551 to 8,904 s each on 4 vCPUs (AMD EPYC, Intel Xeon).", "r²SCAN+rVV10 relaxation in VASP, 6 runs (98 to 103 atoms): 440 to 2,833 s each on 16 vCPUs (AMD EPYC, Intel Xeon).", "r²SCAN response to a field in VASP, 4 runs (98 to 103 atoms): 1,126 to 2,408 s each on 16 vCPUs (AMD EPYC, Intel Xeon).", "r²SCAN+rVV10 force constants in VASP, 4 runs (98 to 103 atoms): 699 to 1,013 s each on 16 vCPUs (AMD EPYC, Intel Xeon).", "r²SCAN+rVV10 elastic constants in VASP, 6 runs (98 to 103 atoms): 720 to 1,798 s each on 16 vCPUs (AMD EPYC, Intel Xeon).", "HSE06 levels in VASP, 4 runs (98 to 103 atoms): 127 to 337 s each on 16 vCPUs (AMD EPYC, Intel Xeon).", "r²SCAN optical spectrum in VASP, 4 runs (98 to 103 atoms): 666 to 1,087 s each on 16 vCPUs (AMD EPYC, Intel Xeon).", "r²SCAN response to a field in VASP (again, by damped steps, as the Born charges had missed their sum rule), 2 runs (98 to 103 atoms): 1,337 to 2,322 s each on 16 vCPUs (AMD EPYC, Intel Xeon)."]}